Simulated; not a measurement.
{"pair": "B–Pt", "atomic_numbers": [5, 78], "series": ["Short-range repulsion between B and another atom", "Short-range repulsion between Pt and another atom"], "about": "The energy of two neutral atoms as they're pushed together, over that of the separate atoms in the same method. It sets how an ion scatters and slows in plasma etching, sputtering and implantation. Each value is that of the lowest electronic state found with the nuclei at rest. A real collision can be too fast to stay in that state, and can eject electrons, and in a solid the neighbours change the last few eV.", "method": "All-electron calculations in PySCF, spin-unrestricted, with scalar relativity (spin-free X2C), Gaussian nuclei, density fitting and no spin–orbit coupling. The basis is Dyall's uncontracted all-electron triple-zeta one, to which we added even-tempered diffuse functions, and d and f functions in its gaps. It has no counterpoise correction. Of the functionals, r²SCAN is the main one, and only ωB97M-V has a term for dispersion.", "search": "At each distance r²SCAN searched the spins and the numbers of filled σ, π, δ and φ orbitals, in the like double-zeta basis, with real orbitals and the symmetry C2v. It moved one electron at a time, tried the neighbouring distances' configurations and orbitals, and tried opposite spins on the two atoms. The other methods ranked up to twelve of its configurations within 2 eV of its lowest, in that basis. Its own lowest few and each of theirs were then run in the triple-zeta basis, where each method gives its lowest. They all start from r²SCAN's orbitals, so they can miss a state that it puts higher or lacks, as where Hartree–Fock would part the two spins further, or slide into another of the same symmetry. No solution's stability was tested, so one may be a saddle point, and too high. For each free atom, up to eight within 2 eV were run in every method. A d-block atom was also run from every high-spin filling of its s and d orbitals, and of their hybrids. Under about 100 eV, Hartree–Fock then made a like search of its own for the pair, and gives the lower of its two results. MP2 and CCSD(T) weren't run on that search's states.", "correlated_methods": "CCSD(T) is unrestricted MP2 in the triple-zeta basis, plus the difference between CCSD(T) and MP2 in the double-zeta one, without its highest empty orbitals. For the pair it's the lowest over the configurations that are lowest in r²SCAN, ωB97M-V or MP2. A run with an amplitude over 0.6 has broken down, and isn't counted, for the pair or for an atom. CCSD(T) also needs the same Hartree–Fock determinant in both bases. So under 100 eV it isn't given where a jump in the difference between their MP2 correlation energies suggests otherwise, as at about 0.2% of points. MP2 and CCSD(T) correlate the outer 35 of the 83 electrons, and are given only at distances where a gap still lies between those and the rest. In MP2 tests of four heavy pairs that freeze shallow shells, that raised the repulsion by up to 4% at 20 to 110 eV, and by up to 16% at a few eV.", "formulas": "ZBL, Kr–C and Molière aren't calculations of this pair. They're the general screened Coulomb formulas that simulators of sputtering and implantation use, with the last two on Firsov's screening length, as in SDTrimSP's manual (Mutzke et al., report IPP 2019-02).", "numerical_checks": "A sample of 89 pairs was searched again, about twice as widely. Atoms with open d shells are the hardest to search, and there is one such atom in 39 of those pairs, and two in 14. Of the sample's 1845 distances, the second search was over 0.05 eV lower at 5 (at worst by 0.08 eV, for Mg–La at 2.2 Å, or 4% of its energy of 2.11 eV), and the first at 4 (at worst by 0.12 eV, for Br–Zr at 2 Å, or 7.1% of its energy of -1.67 eV). At 24 test geometries of 12 pairs, a much finer grid, exact integrals on the same density, and dropping fewer nearly dependent functions each moved r²SCAN's repulsion by at most 0.004 eV, and at most 0.7%.", "lab_check": "This sort of pair hasn't been checked against measurements, which we have only for pairs of noble gases. Pairs of noble gases missed our check against 26 curves of 14 pairs, which were fitted to the scattering of fast beams between 1954 and 1974, and mostly come from one review (Leonas, Sov. Phys. Usp. 15, 266 (1973)). At the middles of those curves, from 0.4 to 78 eV, r²SCAN's closest approach is off by a mean 5.4% (the mark was 5%, the signed mean is +3.7% and the worst 13%), CCSD(T)'s by 5.4% and the ZBL formula's by 9.7%. In its changes between pairs, of a mean 0.61 Å, r²SCAN is off by 21% (the mark was a third), with the right sign in 219 of the 222 over 0.1 Å.", "doubts": ["All the methods lack spin–orbit coupling, which is strong in Pt. In rough tests of six pairs with W, Pt, Pb or Bi (smeared r²SCAN without spin, in the double-zeta basis), it raised the repulsion by 8 to 48% at 2 to 5 eV, and moved it by up to 5% near 35 eV, and by at most 0.6% over 200 eV. So the last few eV are probably too low, and the free atom's spin needn't be the real one's."], "free_atoms_in_r²SCAN": {"B": {"spin": 1, "highest_filled_level_eV": -4.58}, "Pt": {"spin": 2, "highest_filled_level_eV": -5.54}}, "energies_eV": [{"distance_Å": 0.2, "r²SCAN": 6190.5, "LDA": 6186.6, "PBE0": 6189.8, "ωB97M-V": 6190.3, "Hartree–Fock": 6187.5, "MP2": 6189.1, "CCSD(T)": 6189.4, "ZBL": 7082.1, "Kr–C": 6584.2, "Molière": 6415.6}, {"distance_Å": 0.25, "r²SCAN": 3799.2, "LDA": 3795.0, "PBE0": 3799.0, "ωB97M-V": 3799.8, "Hartree–Fock": 3798.4, "MP2": 3799.8, "CCSD(T)": 3800.1, "ZBL": 4380.2, "Kr–C": 4068.6, "Molière": 4064.0}, {"distance_Å": 0.3, "r²SCAN": 2491.7, "LDA": 2487.1, "PBE0": 2491.9, "ωB97M-V": 2492.9, "Hartree–Fock": 2493.7, "MP2": 2492.8, "CCSD(T)": 2493.5, "ZBL": 2866.5, "Kr–C": 2661.3, "Molière": 2750.2}, {"distance_Å": 0.35, "r²SCAN": 1689.7, "LDA": 1685.5, "PBE0": 1690.1, "ωB97M-V": 1690.8, "Hartree–Fock": 1692.5, "MP2": 1689.9, "CCSD(T)": 1690.9, "ZBL": 1956.0, "Kr–C": 1812.6, "Molière": 1947.9}, {"distance_Å": 0.4, "r²SCAN": 1174.7, "LDA": 1171.0, "PBE0": 1175.1, "ωB97M-V": 1175.5, "Hartree–Fock": 1177.1, "MP2": 1174.2, "CCSD(T)": 1175.2, "ZBL": 1379.2, "Kr–C": 1273.1, "Molière": 1424.8}, {"distance_Å": 0.45, "r²SCAN": 838.1, "LDA": 834.7, "PBE0": 838.5, "ωB97M-V": 838.9, "Hartree–Fock": 840.3, "MP2": 837.5, "CCSD(T)": 838.5, "ZBL": 998.5, "Kr–C": 916.6, "Molière": 1066.6}, {"distance_Å": 0.5, "r²SCAN": 612.7, "LDA": 609.4, "PBE0": 613.0, "ωB97M-V": 613.4, "Hartree–Fock": 614.8, "MP2": 612.2, "CCSD(T)": 613.1, "ZBL": 738.7, "Kr–C": 673.6, "Molière": 812.3}, {"distance_Å": 0.6, "r²SCAN": 345.0, "LDA": 341.7, "PBE0": 345.2, "ωB97M-V": 345.5, "Hartree–Fock": 347.3, "MP2": 344.9, "CCSD(T)": 345.6, "ZBL": 425.6, "Kr–C": 382.3, "Molière": 488.5}, {"distance_Å": 0.7, "r²SCAN": 200.6, "LDA": 197.8, "PBE0": 200.8, "ωB97M-V": 201.2, "Hartree–Fock": 203.5, "MP2": 200.6, "CCSD(T)": 201.4, "ZBL": 258.3, "Kr–C": 228.4, "Molière": 303.7}, {"distance_Å": 0.8, "r²SCAN": 116.2, "LDA": 113.8, "PBE0": 116.4, "ωB97M-V": 116.7, "Hartree–Fock": 118.6, "MP2": 116.0, "CCSD(T)": 116.9, "ZBL": 162.9, "Kr–C": 141.9, "Molière": 193.1}, {"distance_Å": 0.9, "r²SCAN": 65.84, "LDA": 63.84, "PBE0": 66.02, "ωB97M-V": 66.26, "Hartree–Fock": 68.13, "MP2": 65.6, "CCSD(T)": 66.41, "ZBL": 105.8, "Kr–C": 90.8, "Molière": 124.8}, {"distance_Å": 1.0, "r²SCAN": 36.38, "LDA": 34.63, "PBE0": 36.59, "ωB97M-V": 36.8, "Hartree–Fock": 38.7, "MP2": 36.09, "CCSD(T)": 36.89, "ZBL": 70.45, "Kr–C": 59.42, "Molière": 81.73}, {"distance_Å": 1.1, "r²SCAN": 18.84, "LDA": 17.25, "PBE0": 19.1, "ωB97M-V": 19.3, "Hartree–Fock": 21.37, "MP2": 18.51, "CCSD(T)": 19.34, "ZBL": 47.86, "Kr–C": 39.56, "Molière": 54.06}, {"distance_Å": 1.2, "r²SCAN": 8.215, "LDA": 6.735, "PBE0": 8.533, "ωB97M-V": 8.755, "Hartree–Fock": 11.01, "MP2": 7.822, "CCSD(T)": 8.719, "ZBL": 33.09, "Kr–C": 26.7, "Molière": 36.05}, {"distance_Å": 1.3, "r²SCAN": 1.745, "LDA": 0.341, "PBE0": 2.111, "ωB97M-V": 2.362, "Hartree–Fock": 4.81, "MP2": 1.255, "CCSD(T)": 2.237, "ZBL": 23.25, "Kr–C": 18.21, "Molière": 24.21}, {"distance_Å": 1.4, "r²SCAN": -2.137, "LDA": -3.478, "PBE0": -1.732, "ωB97M-V": -1.452, "Hartree–Fock": 1.146, "MP2": -2.738, "CCSD(T)": -1.667, "ZBL": 16.57, "Kr–C": 12.52, "Molière": 16.36}, {"distance_Å": 1.5, "r²SCAN": -4.36, "LDA": -5.645, "PBE0": -3.925, "ωB97M-V": -3.624, "Hartree–Fock": -0.93, "MP2": -5.054, "CCSD(T)": -3.922, "ZBL": 11.97, "Kr–C": 8.673, "Molière": 11.11}], "closest_approach": {"about": "The turning point of a head-on collision with that energy in the centre-of-mass frame, by interpolating each method's energies.", "values": [{"energy_eV": 1, "distance_Å": {"r²SCAN": 1.316, "LDA": 1.287, "PBE0": 1.324, "ωB97M-V": 1.33, "Hartree–Fock": 1.405, "MP2": 1.305, "CCSD(T)": 1.326, "ZBL": 2.402, "Kr–C": 2.114, "Molière": 2.145}, "formulas'_errors_in_%_of_r²SCAN's_distance": {"ZBL": 82.6, "Kr–C": 60.7, "Molière": 63.0}, "of_the_methods_but_Hartree–Fock": {"spread_in_%_of_r²SCAN's_distance": 3.3, "against_ZBL": "all stop the atoms closer together"}}, {"energy_eV": 3, "distance_Å": {"r²SCAN": 1.276, "LDA": 1.252, "PBE0": 1.283, "ωB97M-V": 1.287, "Hartree–Fock": 1.343, "MP2": 1.268, "CCSD(T)": 1.285, "ZBL": 1.972, "Kr–C": 1.797, "Molière": 1.846}, "formulas'_errors_in_%_of_r²SCAN's_distance": {"ZBL": 54.5, "Kr–C": 40.8, "Molière": 44.7}, "of_the_methods_but_Hartree–Fock": {"spread_in_%_of_r²SCAN's_distance": 2.8, "against_ZBL": "all stop the atoms closer together"}}, {"energy_eV": 10, "distance_Å": {"r²SCAN": 1.179, "LDA": 1.163, "PBE0": 1.183, "ωB97M-V": 1.185, "Hartree–Fock": 1.213, "MP2": 1.175, "CCSD(T)": 1.185, "ZBL": 1.557, "Kr–C": 1.461, "Molière": 1.527}, "formulas'_errors_in_%_of_r²SCAN's_distance": {"ZBL": 32.0, "Kr–C": 23.9, "Molière": 29.5}, "of_the_methods_but_Hartree–Fock": {"spread_in_%_of_r²SCAN's_distance": 1.9, "against_ZBL": "all stop the atoms closer together"}}, {"energy_eV": 30, "distance_Å": {"r²SCAN": 1.031, "LDA": 1.022, "PBE0": 1.032, "ωB97M-V": 1.033, "Hartree–Fock": 1.044, "MP2": 1.029, "CCSD(T)": 1.033, "ZBL": 1.227, "Kr–C": 1.17, "Molière": 1.246}, "formulas'_errors_in_%_of_r²SCAN's_distance": {"ZBL": 19.1, "Kr–C": 13.5, "Molière": 20.9}, "of_the_methods_but_Hartree–Fock": {"spread_in_%_of_r²SCAN's_distance": 1.1, "against_ZBL": "all stop the atoms closer together"}}, {"energy_eV": 100, "distance_Å": {"r²SCAN": 0.827, "LDA": 0.823, "PBE0": 0.827, "ωB97M-V": 0.828, "Hartree–Fock": 0.831, "MP2": 0.826, "CCSD(T)": 0.828, "ZBL": 0.914, "Kr–C": 0.878, "Molière": 0.952}, "formulas'_errors_in_%_of_r²SCAN's_distance": {"ZBL": 10.5, "Kr–C": 6.2, "Molière": 15.1}, "of_the_methods_but_Hartree–Fock": {"spread_in_%_of_r²SCAN's_distance": 0.6, "against_ZBL": "all stop the atoms closer together"}}, {"energy_eV": 300, "distance_Å": {"r²SCAN": 0.625, "LDA": 0.624, "PBE0": 0.626, "ωB97M-V": 0.626, "Hartree–Fock": 0.627, "MP2": 0.625, "CCSD(T)": 0.626, "ZBL": 0.669, "Kr–C": 0.646, "Molière": 0.703}, "formulas'_errors_in_%_of_r²SCAN's_distance": {"ZBL": 7.0, "Kr–C": 3.3, "Molière": 12.3}, "of_the_methods_but_Hartree–Fock": {"spread_in_%_of_r²SCAN's_distance": 0.4, "against_ZBL": "all stop the atoms closer together"}}, {"energy_eV": 1000, "distance_Å": {"r²SCAN": 0.4234, "LDA": 0.4229, "PBE0": 0.4234, "ωB97M-V": 0.4235, "Hartree–Fock": 0.4237, "MP2": 0.4233, "CCSD(T)": 0.4234, "ZBL": 0.4498, "Kr–C": 0.4364, "Molière": 0.4616}, "formulas'_errors_in_%_of_r²SCAN's_distance": {"ZBL": 6.2, "Kr–C": 3.1, "Molière": 9.0}, "of_the_methods_but_Hartree–Fock": {"spread_in_%_of_r²SCAN's_distance": 0.2, "against_ZBL": "all stop the atoms closer together"}}, {"energy_eV": 3000, "distance_Å": {"r²SCAN": 0.2773, "LDA": 0.2771, "PBE0": 0.2773, "ωB97M-V": 0.2774, "Hartree–Fock": 0.2774, "MP2": 0.2774, "CCSD(T)": 0.2774, "ZBL": 0.2944, "Kr–C": 0.2853, "Molière": 0.2883}, "formulas'_errors_in_%_of_r²SCAN's_distance": {"ZBL": 6.1, "Kr–C": 2.9, "Molière": 3.9}, "of_the_methods_but_Hartree–Fock": {"spread_in_%_of_r²SCAN's_distance": 0.1, "against_ZBL": "all stop the atoms closer together"}}]}, "momentum_transfer_cross_section": {"about": "The classical scattering integral of 1 − cos θ over the impact area, at that energy in the centre-of-mass frame, by our own quadrature. A calculated curve counts only where it's positive, so the pair's attraction is left out. The nuclear stopping is the energy that the moving atom loses to one at rest, integrated over the impact area, and so is that area times half its loss in a head-on collision. It's for the elements' mean masses, and leaves out electronic stopping.", "values": [{"energy_eV": 100, "area_Å²": {"r²SCAN": 2.51, "LDA": 2.49, "PBE0": 2.52, "ωB97M-V": 2.52, "Hartree–Fock": 2.54, "MP2": 2.51, "CCSD(T)": 2.52, "ZBL": 3.16, "Kr–C": 2.91, "Molière": 3.38}, "formulas'_errors_in_%_of_r²SCAN's_area": {"ZBL": 25.7, "Kr–C": 15.8, "Molière": 34.6}, "nuclear_stopping": {"B on Pt": {"energy_in_the_laboratory_eV": 106, "eV_Å²": {"r²SCAN": 26.4, "ZBL": 33.2}}, "Pt on B": {"energy_in_the_laboratory_eV": 1905, "eV_Å²": {"r²SCAN": 476.0, "ZBL": 599.0}}}}, {"energy_eV": 300, "area_Å²": {"r²SCAN": 1.53, "LDA": 1.52, "PBE0": 1.53, "ωB97M-V": 1.53, "Hartree–Fock": 1.53, "MP2": 1.53, "CCSD(T)": 1.53, "ZBL": 1.76, "Kr–C": 1.63, "Molière": 1.94}, "formulas'_errors_in_%_of_r²SCAN's_area": {"ZBL": 15.1, "Kr–C": 7.0, "Molière": 27.0}, "nuclear_stopping": {"B on Pt": {"energy_in_the_laboratory_eV": 317, "eV_Å²": {"r²SCAN": 48.1, "ZBL": 55.3}}, "Pt on B": {"energy_in_the_laboratory_eV": 5714, "eV_Å²": {"r²SCAN": 868.0, "ZBL": 999.0}}}}, {"energy_eV": 1000, "area_Å²": {"r²SCAN": 0.742, "LDA": 0.739, "PBE0": 0.742, "ωB97M-V": 0.742, "Hartree–Fock": 0.743, "MP2": 0.741, "CCSD(T)": 0.742, "ZBL": 0.834, "Kr–C": 0.783, "Molière": 0.905}, "formulas'_errors_in_%_of_r²SCAN's_area": {"ZBL": 12.5, "Kr–C": 5.6, "Molière": 22.0}, "nuclear_stopping": {"B on Pt": {"energy_in_the_laboratory_eV": 1055, "eV_Å²": {"r²SCAN": 77.9, "ZBL": 87.6}}, "Pt on B": {"energy_in_the_laboratory_eV": 19047, "eV_Å²": {"r²SCAN": 1410.0, "ZBL": 1580.0}}}}, {"energy_eV": 3000, "area_Å²": {"r²SCAN": 0.339, "LDA": 0.338, "PBE0": 0.339, "ωB97M-V": 0.339, "Hartree–Fock": 0.339, "MP2": 0.339, "CCSD(T)": 0.339, "ZBL": 0.379, "Kr–C": 0.357, "Molière": 0.383}, "formulas'_errors_in_%_of_r²SCAN's_area": {"ZBL": 11.8, "Kr–C": 5.4, "Molière": 12.9}, "nuclear_stopping": {"B on Pt": {"energy_in_the_laboratory_eV": 3166, "eV_Å²": {"r²SCAN": 107.0, "ZBL": 119.0}}, "Pt on B": {"energy_in_the_laboratory_eV": 57140, "eV_Å²": {"r²SCAN": 1930.0, "ZBL": 2150.0}}}}]}, "electronic_states": {"about": "In r²SCAN. The screening is the energy as a share of the bare nuclei's repulsion. The spin is the excess of electrons with one spin over those with the other, or 2S. Where S² is well over S(S + 1), the determinant mixes several spin states, and its spin needn't be the true ground state's. Other methods' spins are given where their lowest configuration's differs. A dipole is positive if the second atom's end is. The next configuration's energy is over the lowest's, and is given only where one that was run lies within 1 eV. It has to differ in its numbers of σ, π, δ or φ electrons, or of doubly filled orbitals.", "values": [{"distance_Å": 0.2, "screening": 0.22, "electrons": "29 σ, 34 π, 16 δ, 4 φ", "spin": 3, "S²": 3.75, "highest_filled_level_eV": -4.95, "dipole_D": 0.35, "spin_in_other_methods": {"LDA": 1, "PBE0": 1, "ωB97M-V": 1, "CCSD(T)": 1}, "next_configuration_eV": 0.14, "starts_tried": 9}, {"distance_Å": 0.25, "screening": 0.169, "electrons": "29 σ, 34 π, 16 δ, 4 φ", "spin": 3, "S²": 3.75, "highest_filled_level_eV": -4.88, "dipole_D": 0.23, "spin_in_other_methods": {"LDA": 1, "PBE0": 1, "ωB97M-V": 1, "MP2": 1, "CCSD(T)": 1}, "next_configuration_eV": 0.06, "starts_tried": 10}, {"distance_Å": 0.3, "screening": 0.133, "electrons": "30 σ, 33 π, 16 δ, 4 φ", "spin": 1, "S²": 0.76, "highest_filled_level_eV": -4.32, "dipole_D": -2.02, "spin_in_other_methods": {"Hartree–Fock": 3}, "next_configuration_eV": 0.31, "starts_tried": 9}, {"distance_Å": 0.35, "screening": 0.105, "electrons": "30 σ, 33 π, 16 δ, 4 φ", "spin": 1, "S²": 0.76, "highest_filled_level_eV": -4.0, "dipole_D": -2.15, "next_configuration_eV": 0.87, "starts_tried": 10}, {"distance_Å": 0.4, "screening": 0.0837, "electrons": "30 σ, 33 π, 16 δ, 4 φ", "spin": 1, "S²": 0.76, "highest_filled_level_eV": -3.8, "dipole_D": -1.97, "starts_tried": 10}, {"distance_Å": 0.45, "screening": 0.0672, "electrons": "30 σ, 33 π, 16 δ, 4 φ", "spin": 1, "S²": 0.76, "highest_filled_level_eV": -3.7, "dipole_D": -1.81, "starts_tried": 10}, {"distance_Å": 0.5, "screening": 0.0545, "electrons": "30 σ, 33 π, 16 δ, 4 φ", "spin": 1, "S²": 0.76, "highest_filled_level_eV": -3.66, "dipole_D": -1.7, "starts_tried": 10}, {"distance_Å": 0.6, "screening": 0.0369, "electrons": "30 σ, 33 π, 16 δ, 4 φ", "spin": 1, "S²": 0.76, "highest_filled_level_eV": -3.64, "dipole_D": -1.64, "starts_tried": 10}, {"distance_Å": 0.7, "screening": 0.025, "electrons": "31 σ, 32 π, 16 δ, 4 φ", "spin": 1, "S²": 0.76, "highest_filled_level_eV": -3.51, "dipole_D": -2.39, "starts_tried": 8}, {"distance_Å": 0.8, "screening": 0.0166, "electrons": "31 σ, 32 π, 16 δ, 4 φ", "spin": 1, "S²": 0.75, "highest_filled_level_eV": -3.97, "dipole_D": -0.51, "starts_tried": 8}, {"distance_Å": 0.9, "screening": 0.0106, "electrons": "31 σ, 32 π, 16 δ, 4 φ", "spin": 1, "S²": 0.76, "highest_filled_level_eV": -4.4, "dipole_D": -0.42, "starts_tried": 6}, {"distance_Å": 1.0, "screening": 0.00648, "electrons": "31 σ, 32 π, 16 δ, 4 φ", "spin": 1, "S²": 0.76, "highest_filled_level_eV": -4.57, "dipole_D": 0.0, "starts_tried": 6}, {"distance_Å": 1.1, "screening": 0.00369, "electrons": "31 σ, 32 π, 16 δ, 4 φ", "spin": 1, "S²": 0.76, "highest_filled_level_eV": -4.78, "dipole_D": 0.34, "starts_tried": 6}, {"distance_Å": 1.2, "screening": 0.00176, "electrons": "31 σ, 32 π, 16 δ, 4 φ", "spin": 1, "S²": 0.76, "highest_filled_level_eV": -5.01, "dipole_D": 0.6, "starts_tried": 6}, {"distance_Å": 1.3, "screening": 0.000404, "electrons": "31 σ, 32 π, 16 δ, 4 φ", "spin": 1, "S²": 0.76, "highest_filled_level_eV": -5.23, "dipole_D": 0.78, "starts_tried": 8}, {"distance_Å": 1.4, "screening": -0.000533, "electrons": "31 σ, 32 π, 16 δ, 4 φ", "spin": 1, "S²": 0.77, "highest_filled_level_eV": -5.42, "dipole_D": 0.91, "starts_tried": 8}, {"distance_Å": 1.5, "screening": -0.00116, "electrons": "31 σ, 32 π, 16 δ, 4 φ", "spin": 1, "S²": 0.77, "highest_filled_level_eV": -5.57, "dipole_D": 1.01, "starts_tried": 8}]}, "convergence_with_the_basis": [{"distance_Å": 0.3, "r²SCAN_eV": {"double_zeta": 2501.9, "triple_zeta": 2491.7, "quadruple_zeta": 2490.1}, "triple_over_quadruple_in_%": 0.1}, {"distance_Å": 0.6, "r²SCAN_eV": {"double_zeta": 349.3, "triple_zeta": 345.0, "quadruple_zeta": 344.3}, "triple_over_quadruple_in_%": 0.2}, {"distance_Å": 1.0, "r²SCAN_eV": {"double_zeta": 37.51, "triple_zeta": 36.38, "quadruple_zeta": 36.2}, "triple_over_quadruple_in_%": 0.5}, {"distance_Å": 1.3, "r²SCAN_eV": {"double_zeta": 2.151, "triple_zeta": 1.745, "quadruple_zeta": 1.692}, "triple_over_quadruple_in_%": 3.1}], "against_VASP": {"about": "How close VASP's PAW files can come. These are other runs than those above: r²SCAN without spin and with Fermi smearing of 0.3 eV, for the pair and its atoms, so that both codes treat spin and occupations alike. The values are free energies. VASP had its PBE-made files, a cubic box of 11 Å and the stated cutoff. Its error is against PySCF with all electrons, and includes those of its frozen cores, its overlapping spheres, its cutoff and its box, and that of PySCF's basis. The box's reached 3.5% in tests with Cs, at 3 eV. VASP's error is given as a percentage only where the all-electron repulsion is over 3 eV. A null is a run that didn't converge or finish, as VASP's may not where its spheres overlap far.", "values": [{"distance_Å": 0.7, "all_electrons_eV": 201.0, "VASP_eV": {"B and Pt at 400 eV": 129.8, "B and Pt_pv at 400 eV": 187.6, "B_h_GW and Pt_sv_GW at 900 eV": 142.2}, "error_in_%": {"B and Pt at 400 eV": -35.4, "B and Pt_pv at 400 eV": -6.7, "B_h_GW and Pt_sv_GW at 900 eV": -29.2}}, {"distance_Å": 0.8, "all_electrons_eV": 116.3, "VASP_eV": {"B and Pt at 400 eV": 85.15, "B and Pt_pv at 400 eV": 115.3, "B_h_GW and Pt_sv_GW at 900 eV": 92.19}, "error_in_%": {"B and Pt at 400 eV": -26.8, "B and Pt_pv at 400 eV": -0.9, "B_h_GW and Pt_sv_GW at 900 eV": -20.7}}, {"distance_Å": 0.9, "all_electrons_eV": 66.03, "VASP_eV": {"B and Pt at 400 eV": 54.87, "B and Pt_pv at 400 eV": 68.59, "B_h_GW and Pt_sv_GW at 900 eV": 57.68}, "error_in_%": {"B and Pt at 400 eV": -16.9, "B and Pt_pv at 400 eV": 3.9, "B_h_GW and Pt_sv_GW at 900 eV": -12.6}}, {"distance_Å": 1.0, "all_electrons_eV": 36.57, "VASP_eV": {"B and Pt at 400 eV": 33.52, "B and Pt_pv at 400 eV": 38.95, "B_h_GW and Pt_sv_GW at 900 eV": 34.16}, "error_in_%": {"B and Pt at 400 eV": -8.4, "B and Pt_pv at 400 eV": 6.5, "B_h_GW and Pt_sv_GW at 900 eV": -6.6}}, {"distance_Å": 1.1, "all_electrons_eV": 19.05, "VASP_eV": {"B and Pt at 400 eV": 18.82, "B and Pt_pv at 400 eV": 20.45, "B_h_GW and Pt_sv_GW at 900 eV": 18.52}, "error_in_%": {"B and Pt at 400 eV": -1.2, "B and Pt_pv at 400 eV": 7.4, "B_h_GW and Pt_sv_GW at 900 eV": -2.8}}, {"distance_Å": 1.2, "all_electrons_eV": 8.439, "VASP_eV": {"B and Pt at 400 eV": 8.947, "B and Pt_pv at 400 eV": 9.098, "B_h_GW and Pt_sv_GW at 900 eV": 8.392}, "error_in_%": {"B and Pt at 400 eV": 6.0, "B and Pt_pv at 400 eV": 7.8, "B_h_GW and Pt_sv_GW at 900 eV": -0.6}}, {"distance_Å": 1.3, "all_electrons_eV": 1.976, "VASP_eV": {"B and Pt at 400 eV": 2.476, "B and Pt_pv at 400 eV": 2.247, "B_h_GW and Pt_sv_GW at 900 eV": 2.001}}, {"distance_Å": 1.4, "all_electrons_eV": -1.904, "VASP_eV": {"B and Pt at 400 eV": -1.581, "B and Pt_pv at 400 eV": -1.792, "B_h_GW and Pt_sv_GW at 900 eV": -1.89}}, {"distance_Å": 1.5, "all_electrons_eV": -4.132, "VASP_eV": {"B and Pt at 400 eV": -3.947, "B and Pt_pv at 400 eV": -4.077, "B_h_GW and Pt_sv_GW at 900 eV": -4.126}}, {"distance_Å": 1.6, "all_electrons_eV": -5.288, "VASP_eV": {"B and Pt at 400 eV": -5.18, "B and Pt_pv at 400 eV": -5.256, "B_h_GW and Pt_sv_GW at 900 eV": -5.282}}, {"distance_Å": 1.8, "all_electrons_eV": -5.794, "VASP_eV": {"B and Pt at 400 eV": -5.746, "B and Pt_pv at 400 eV": -5.78, "B_h_GW and Pt_sv_GW at 900 eV": -5.78}}, {"distance_Å": 2.0, "all_electrons_eV": -5.216, "VASP_eV": {"B and Pt at 400 eV": -5.192, "B and Pt_pv at 400 eV": -5.209, "B_h_GW and Pt_sv_GW at 900 eV": -5.2}}]}, "run_times": ["a free atom's levels in PySCF, in r²SCAN and then Hartree–Fock, to choose its frozen core, 2 runs (1 atoms): 2 to 10 s each on 16 vCPUs (AMD EPYC).", "all-electron runs of a free atom in PySCF: a search of its configurations in r²SCAN, and then LDA, PBE0, ωB97M-V, Hartree–Fock, MP2 and CCSD(T), 2 runs (1 atoms): 5 to 346 s each on 16 vCPUs (AMD EPYC).", "all-electron runs of the pair at each distance in PySCF: a search of its configurations in r²SCAN, and then LDA, PBE0, ωB97M-V, Hartree–Fock, MP2 and CCSD(T) (2 atoms): 1,900 s on 32 vCPUs (AMD EPYC).", "a search of the pair's configurations, in all-electron Hartree–Fock in PySCF (2 atoms): 498 s on 16 vCPUs (AMD EPYC).", "all-electron runs of a free atom in PySCF, from each high-spin filling of its s and d orbitals: r²SCAN, LDA, PBE0, ωB97M-V, Hartree–Fock, MP2 and CCSD(T) (1 atoms): 615 s on 16 vCPUs (AMD EPYC).", "all-electron r²SCAN single points without spin in PySCF, of the pair and its atoms (2 atoms): 163 s on 16 vCPUs (AMD EPYC)."]}